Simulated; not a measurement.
{"formula": "SnBi", "space_group": "I-4m2", "property": "electric field gradients and quadrupole couplings", "method": {"name": "r²SCAN+rVV10", "program": "dft", "known_error": "In our tests on 74 crystals, 83 quadrupole couplings of various elements lay typically 10% from the measured ones, and within 25% four times in five, though small ones can be far off."}, "notes": ["The gradients are for atoms at rest. Vzz is the tensor's principal value of largest size. A coupling is the size of eQVzz/h, for the isotope's tabulated quadrupole moment Q (Stone, IAEA, INDC(NDS)-0833, 2021, and for Bi arXiv:2503.19488). The gradients are calculated with harder PAW data than usual, which can change the gradients at elements other than Bi by about a tenth.", "Spin–orbit coupling is left out, which can move the gradients at and beside Sn and Bi. In our tests it moved some heavy elements' by next to nothing, and Bi's in Bi₂Se₃ by over half."], "caution": "Some of these results are doubtful; see the notes after them.", "values": {"sites": {"Sn": {"Vzz_1e21_V_per_m2": null}, "Bi": {"Vzz_1e21_V_per_m2": 15.5, "asymmetry": 0.0, "Vzz_axis": "along c (towards a neighbouring Bi)", "isotope": "209Bi", "quadrupole_coupling_size_MHz": 159, "highest_NQR_line_MHz": 26.4}}}, "structure": {"cell": {"a": 6.11, "c": 3.251}, "sites": [["Sn", "2a", 0, 0, 0], ["Bi", "2c", 0, 0.5, 0.25]], "relaxed_in": "r²SCAN+rVV10", "starting_structure": "a calculated one from the Materials Project"}, "ground_state": {"method": "r²SCAN+rVV10", "program": "dft", "energy_above_hull_meV_per_atom": 91, "magnetic_order": "none"}, "notes_on_the_results": {"notes": ["In 10²¹ V/m², Vzz comes out as +0.1 (asymmetry 0.00) at Sn. That isn't given as a value, since it changes much with the k-points.", "By Löwdin's projections, Bi's p orbital along the axis of Vzz holds 0.99 electrons, and the two across it 1.05 each on average. These counts move charge from anions to cations, so they compare only between sites with like neighbours, and to about 0.03 electron. In our tests an imbalance of under 0.2 electron followed the gradient poorly.", "The remaining notes are on the crystal's structure and ground state.", "Another structure of this formula, one built by analogy in space group Fm-3m, lies 23 meV per atom below the crystal."]}, "run_times": {"this_property": ["r²SCAN+rVV10 single point with electric field gradients (2 atoms, 19,652 k-points, 800 eV cutoff): 41 s on 16 vCPUs (AMD EPYC).", "r²SCAN+rVV10 single point with electric field gradients (2 atoms, 8,232 k-points, 800 eV cutoff): 75 s on 4 vCPUs (AMD EPYC).", "r²SCAN+rVV10 single point (2 atoms, 4,000 k-points): 20 s on 4 vCPUs (AMD EPYC).", "Together these used 17 vCPU-minutes."]}}